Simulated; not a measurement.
{"formula": "Pb3ZrTi2O9", "space_group": "Cm", "property": "point defect", "of": {"defect": "Ho on Pb's site", "site": ["Pb", "2a", 0, 0, 0]}, "method": {"name": "r²SCAN supercell at one k-point, searched from several starting structures in PBEsol, corrected for its size, and set against HSE06's band edges, with the 4f electrons of Ho held in the core, as many as Ho³⁺ has", "program": "VASP 6.6.1, with our DFT code for the band edges and the permittivity, and pydefect 0.10.1 for the correction", "known_error": "This sort of defect wasn't checked systematically, but donors' levels deeper than 0.1 eV were 0.4 eV from measured ones on average, and anion vacancies' 0.6 eV; any level at which the 4f shell of Ho gains or loses an electron is missing, and so is any charge that needs one; formation energies were 0.5 eV off for Schottky and Frenkel pairs, nearly all in halides, and a like calculation of neutral oxygen vacancies was 0.8 eV off."}, "notes": ["Charges from +1 to −1 were calculated, in a supercell of 90 atoms whose images lie 10.3 Å apart. There, at one mean-value k-point, away from Γ, VASP relaxed twelve defect structures with PBEsol, and then, with r²SCAN, the best at each charge that the defect held. A relaxation stops, often at its first step in the second functional, once it is predicted to gain under 4 meV more in the first or 8 meV in the second, and that gain is counted. One that runs out of steps may have up to 50 meV left. The size correction (after Kumagai and Oba) uses a static permittivity of 22 to 172 by axis. Of three sites it is on the one that is lowest at a charge of +1, by 0.10 and 0.37 eV in PBEsol. Its other charges were started only there, and on another site its levels may differ.", "Only the nearest neighbours are listed, so longer bonds may be left out. In such a compound of Pb and Ti, HSE06's gap may be too wide as well as too narrow, and the levels' depths err with it. The edges' error also passes into the formation energies of charged states, and of those with a shallow or localised carrier.", "The remaining notes are on the crystal's structure and ground state.", "The gap in r²SCAN is typically 20 to 30% too narrow, by our tests."], "caution": "Some of these results are doubtful; see the notes after them.", "values": {"host_band_gap_eV": 3.38, "stable_charges": [1], "further_charges_may_be_stable": true, "transition_levels": [], "formation_energy_with_fermi_level_at_valence_band_top_eV": {"+1": -1.36}, "formation_energy_with_fermi_level_in_mid_gap_eV": 0.33, "growth_for_these_energies": {"favours_the_defect": "most", "chemical_potentials_from_elements_at_0_K_eV": {"Ho": -6.32, "Pb": 0.0}, "in_equilibrium_with": ["the phases into which the crystal would decompose, in its place", "elemental Pb", "solid PbO from the Materials Project", "solid PbTiO₃ from the Materials Project", "solid Ho₂Ti₂O₇ from the Materials Project"]}}, "structure": {"cell": {"a": 10.277, "b": 5.603, "c": 7.035, "beta": 85.87}, "sites": [["Pb", "2a", 0, 0, 0], ["Pb", "2a", 0.3346, 0, 0.3257], ["Pb", "2a", 0.6577, 0, 0.6918], ["Zr", "2a", 0.976, 0, 0.4957], ["Ti", "2a", 0.3055, 0, 0.8242], ["Ti", "2a", 0.6511, 0, 0.1651], ["O", "2a", 0.1192, 0, 0.6615], ["O", "2a", 0.4409, 0, -0.0332], ["O", "2a", 0.7878, 0, 0.3039], ["O", "4b", 0.0345, 0.2623, 0.297], ["O", "4b", 0.1962, 0.2527, -0.0254], ["O", "4b", 0.358, 0.2449, 0.6414]], "relaxed_in": "r²SCAN", "starting_structure": "a calculated one from the Materials Project"}, "ground_state": {"method": "r²SCAN", "program": "our DFT code", "energy_above_hull_meV_per_atom": 20, "magnetic_order": "none"}, "notes_on_the_results": {"notes": ["Aligned by the mean electrostatic potential, HSE06's valence-band top lies 0.40 eV below r²SCAN's, and its conduction-band bottom 0.51 eV above r²SCAN's, whose gap is 2.48 eV with the supercell's settings. These values leave out spin–orbit coupling, which narrows the ground state's gap by 0.03 eV. Unless it is said below, a deep level stays put while those edges move, so its depth changes by that edge's shift.", "It isn't known whether the defect can turn negative.", "At a charge of +1, it has 8 O at 2.34 to 2.54 Å, where Pb had 8 O at 2.46 to 2.94 Å. At a charge of 0 the defect has the localised electron. 58% of its orbital is on one Ti, with 23% in all on two more Ti nearby. The first Ti's 6 bonds to O, of 1.81 to 2.55 Å, lengthen by between 0.02 and 0.05 Å.", "These energies put the crystal 20 meV per atom above its competing phases of other formulas, which is within the functional's error, so it is taken as level with them, which narrows the chemical potentials' range or fixes them.", "The following capture's numbers are only for information, and aren't settled, since the energy of one of its two charges isn't. At a charge of 0 the defect can capture a hole from the valence-band top, which frees 3.14 eV. The atoms then move, by 1.5 amu^½ Å in mass-weighted distance, and give 0.46 eV to phonons, so the emission peaks at 2.68 eV. Of that relaxation, 0.23 eV is the correction for the cell's size, mostly for the ions' polarisation beyond it. The motion and its forces are only those within the cell. By the forces that set off that motion, the phonons' mean energy is 77 meV, and so the Huang–Rhys factor is 6.0. That makes the band 0.44 eV wide at half its height in the cold, and 0.46 eV at 300 K. The two states' parabolas cross 3.9 eV up, which is the classical barrier to capture without light. Any error in HSE06's gap passes into these energies.", "The 4f electrons of Ho are held in the core, so any band edge, level or trapping that they would bring is left out. At a charge of −1 the extra electrons spread widely from each of the search's usual starting structures that settled in PBEsol, whose conduction band lies too low. So four distorted starting structures were relaxed again at a k-point where that band lies 0.19 eV higher. None gave a settled structure with those electrons localised in the gap. A DX centre isn't ruled out.", "An electron traps itself beside it by 0.24 eV, and in the perfect crystal by 0.20 eV, so the defect hardly binds it, and the energy and levels at a charge of 0 aren't counted.", "These numbers aren't settled, and are only for information. With the Fermi level at the valence-band top, the formation energy came out at 1.78 eV at a charge of 0. A localised carrier's energy is from an orbital of the distorted cell without it, and moves with its band edge from r²SCAN to HSE06. Counted from the valence-band top, the runs put the level (+1/0) at 3.14 eV.", "O₂ is taken as no richer than at 1000 K and 1 bar, and all else is at 0 K. With the Fermi level less than 1.36 eV above the valence-band top its energy is below zero, so it would form until it had pushed the Fermi level back."]}, "run_times": {"this_property": ["Our DFT code, r²SCAN single point (15 atoms, 48 k-points): 14 s on 4 vCPUs (Intel Xeon).", "Our DFT code, HSE06 single point with band energies (15 atoms, 48 k-points, bands at 4 k-points): 63 s on 16 vCPUs (AMD EPYC).", "Our DFT code, r²SCAN single point with band energies (15 atoms, 90 k-points, bands at 4 k-points): 22 s on 4 vCPUs (Intel Xeon).", "Our DFT code, r²SCAN DFPT Γ-point phonons, permittivity and Born charges with their ground state (15 atoms, 48 k-points, further k-points of its own for the field's response): 40 s on 16 vCPUs (AMD EPYC).", "Our DFT code, r²SCAN DFPT Γ-point phonons with their ground state (15 atoms, 240 k-points): 98 s on 16 vCPUs (AMD EPYC).", "pydefect, finite-size charge corrections, 18 runs: 2 to 5 s each on 4 vCPUs, summing to 57 s.", "Its runs, timed or not, include those on the perfect crystal, and any on an element, but not those behind its hull of competing phases."]}}